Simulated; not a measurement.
{"series": "Knocking Mo, kicked with all its shared ligands, off a monolayer of MoS₂, along the normal, after a modification (4 in the cell, or 2.9 per nm²)", "what_changes": "the modifier, and with it the site", "about": "These values are gathered from the members' own records, and the series may have further members that aren't given here. A pair of members is compared in the methods that have both. The methods disagree on it if two put it in opposite orders, each by more than any stated margin, and it's otherwise too close to tell if one is within that margin. Signs are counted likewise. A percentage is null where the mean size is within the margin. Agreement between methods doesn't show that they're right.", "quantities": [{"quantity": "the least kick that takes it off, in eV", "methods_and_checks": ["Molecular dynamics in r²SCAN in VASP, on few k-points, with each threshold found to within 3%. Where surfaces are compared, each has one site, chosen for its few bonds to the host, and beside a foreign atom if any is. It needn't be the easiest site. A group's atoms all get the same velocity, and the threshold for a recoil of just one of them could be quite different. A sample was searched again in other functionals. Three thresholds in r²SCAN were checked against electron-beam damage. A threshold's largest part is the energy to free an atom, which was checked by 24 elements' cohesive energies, without zero-point or spin–orbit terms. In r²SCAN those are a mean of 0.36 eV (6%) off, and the differences between elements 0.51 eV (25%), of which 94% have the right sign. The three thresholds meet the marks that were set beforehand, and those differences miss theirs, of 20%. Neither check has a surface of this sort, so it's unchecked."], "members": [{"member": "S replaced by 2 O: MoO₄ from atom 42, with 6 bonds to Mo and S", "note": "MoO₅S leaves. Its own record lists doubts.", "r²SCAN": 7.83}, {"member": "S replaced by Cl: MoCl₂ from atom 17, with 8 bonds to Mo and S", "note": "It probably has to squeeze past another atom.", "r²SCAN": 12.8}, {"member": "S replaced by F: MoF₃ from atom 21, with 7 bonds to Mo and S", "note": "Its own record lists doubts.", "r²SCAN": 9.7}, {"member": "S replaced by O: MoO₂ from atom 29, with 8 bonds to Mo and S", "note": "It probably has to squeeze past another atom.", "r²SCAN": 18.7}]}, {"quantity": "the frozen removal energy, in eV", "methods_and_checks": ["In VASP, on few k-points. The energy to take the kicked atoms far away with every atom frozen, theirs and the slab's, as single points on the r²SCAN structure. The slab and the free atoms are each neutral, and each the lowest that a few starting spins led to. The other methods start from r²SCAN's electronic states, and only rVV10 has long-range dispersion. Nothing relaxes, so it's more than a desorption energy. It can't be measured."], "members": [{"member": "S replaced by 2 O: MoO₄ from atom 42, with 6 bonds to Mo and S", "note": "Its own record lists doubts.", "r²SCAN": 10.03, "r²SCAN+rVV10": 10.59, "PBEsol": 10.37, "RPBE": 7.81, "HSE06": 9.79}, {"member": "S replaced by Cl: MoCl₂ from atom 17, with 8 bonds to Mo and S", "r²SCAN": 9.84, "r²SCAN+rVV10": 10.52, "PBEsol": 11.46, "RPBE": 8.2, "HSE06": 9.54}, {"member": "S replaced by F: MoF₃ from atom 21, with 7 bonds to Mo and S", "note": "Its own record lists doubts.", "r²SCAN": 9.96, "r²SCAN+rVV10": 10.52, "PBEsol": 10.75, "RPBE": 7.95, "HSE06": 9.32}, {"member": "S replaced by O: MoO₂ from atom 29, with 8 bonds to Mo and S", "r²SCAN": 17.06, "r²SCAN+rVV10": 17.58, "PBEsol": 17.68, "RPBE": 14.63, "HSE06": 16.86}], "agreement": {"margin": 0.1, "all methods": {"on_each_member's_sign": {"agree": 4, "disagree": 0}, "on_each_pair's_order": {"agree": 3, "disagree": 3}}, "r²SCAN+rVV10 against r²SCAN": {"on_each_member's_sign": {"agree": 4, "disagree": 0}, "on_each_pair's_order": {"agree": 3, "disagree": 0, "too_close_to_tell": 3}, "mean_difference": 0.58, "mean_absolute_difference_as_percent_of_the_mean_size": 4.9, "mean_absolute_difference_in_changes_between_members_as_percent_of_their_mean_size": 2.2}, "PBEsol against r²SCAN": {"on_each_member's_sign": {"agree": 4, "disagree": 0}, "on_each_pair's_order": {"agree": 3, "disagree": 2, "too_close_to_tell": 1}, "mean_difference": 0.843, "mean_absolute_difference_as_percent_of_the_mean_size": 7.2, "mean_absolute_difference_in_changes_between_members_as_percent_of_their_mean_size": 18.5}, "RPBE against r²SCAN": {"on_each_member's_sign": {"agree": 4, "disagree": 0}, "on_each_pair's_order": {"agree": 3, "disagree": 2, "too_close_to_tell": 1}, "mean_difference": -2.07, "mean_absolute_difference_as_percent_of_the_mean_size": 17.7, "mean_absolute_difference_in_changes_between_members_as_percent_of_their_mean_size": 11.9}, "HSE06 against r²SCAN": {"on_each_member's_sign": {"agree": 4, "disagree": 0}, "on_each_pair's_order": {"agree": 4, "disagree": 1, "too_close_to_tell": 1}, "mean_difference": -0.345, "mean_absolute_difference_as_percent_of_the_mean_size": 2.9, "mean_absolute_difference_in_changes_between_members_as_percent_of_their_mean_size": 6.4}}}]}